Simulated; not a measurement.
{"formula": "Mg5RhAu2", "space_group": "Pbam", "property": "orbital make-up of the electronic states", "method": {"name": "r²SCAN, with Löwdin's projections of the states", "program": "our DFT code", "known_error": "In our tests on 61 crystals, our DFT code and VASP agreed within 0.05 eV on a centre and 1 point on a share nine times in ten, but another choice of orbitals often changes a share by 10 to 60% of itself, and typically moves a centre by 0.1 eV, or by 0.3 for an early metal's d and 0.7 for a metal's p."}, "notes": ["Our DFT code projects the states on free atoms' orbitals, made orthogonal by Löwdin's method, and our own script averages over energy, so counts and shares are approximate.", "A shell's centre is the mean energy of the middle 80% of its filled states, over all its element's atoms, and its marks are the means around their 10% and 90% points. Its count includes its share of the bonds, so a formally empty shell has one too.", "Energies are from the Fermi level, and states are counted down to −12 eV. A shell may have gaps between its marks, so its centre is a mean and needn't be a level. Weight in a distant band can pull a mark far out, and the centre too.", "Densities of states are of both spins, and are converged to about 5%, except beside narrow peaks and in dips. Those at the Fermi level are averaged over about 0.1 eV, so beside a steep edge they take in its tail.", "These states are calculated without spin–orbit coupling, which would split Au 5d."], "caution": "Some of these results are doubtful; see the notes after them.", "structure": {"cell": {"a": 5.659, "b": 11.142, "c": 4.417}, "sites": [["Mg", "2a", 0, 0, 0], ["Mg", "4g", 0.0976, 0.2661, 0], ["Mg", "4h", 0.174, 0.6063, 0.5], ["Rh", "2c", 0, 0.5, 0], ["Au", "4h", 0.1728, 0.8652, 0.5]], "relaxed_in": "r²SCAN", "starting_structure": "a calculated one from the Alexandria database"}, "values": {"filled_shells": {"Rh 4d": {"electrons_per_atom": 9.0, "centre_eV": -2.14, "lower_mark_eV": -3.4, "upper_mark_eV": -1.3}, "Au 5d": {"electrons_per_atom": 9.8, "centre_eV": -5.26, "lower_mark_eV": -5.8, "upper_mark_eV": -4.3}}, "states_at_the_fermi_level_per_eV_per_atom": 0.28, "mean_states_per_eV_per_atom_in_ranges_from_the_fermi_level": {"−1.5 to 0 eV": 0.34, "−0.3 to 0 eV": 0.24, "0 to 0.3 eV": 0.34, "0 to 1.5 eV": 0.31}, "shares_at_the_fermi_level_percent": {"Rh 4d": 19, "Au 5d": 3, "the rest": 78}, "states_at_the_fermi_level_per_eV_per_atom_of_its_element": {"Rh 4d": 0.43, "Au 5d": 0.034}}, "ground_state": {"method": "r²SCAN", "program": "our DFT code", "energy_above_hull_meV_per_atom": 26, "magnetic_order": "none"}, "notes_on_the_results": {"notes": ["Within 1.5 eV of the Fermi level the density of states, per eV and atom and averaged over about 0.1 eV, is highest (0.57) at the lower end of that range. Within 1.5 eV of the Fermi level it is lowest (0.24) at −0.20 eV.", "The rest of the states lies in shells that aren't named, such as most elements' outer s, or in no orbital, as between the atoms. At the Fermi level it is so large that the named shells are a poor description. Most metals' empty p shells aren't projected on, so their neighbours' counts and shares take in part of that weight."]}, "run_times": {"this_property": ["Our DFT code, r²SCAN single point with density of states (16 atoms, 224 k-points, 1,080-point k-mesh for the density of states): 36 s on 16 vCPUs (AMD EPYC)."]}}